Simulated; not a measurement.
{"formula": "BaTiF6", "space_group": "R-3m", "property": "point defect", "of": {"defect": "F vacancy"}, "method": {"name": "DD-RSH-CAM supercell at one k-point, with the atoms held where r²SCAN left them after a search in PBEsol, and corrected for its size", "program": "VASP 6.6.1, with our DFT code for the band gap and the permittivities, and pydefect 0.10.1 for the correction", "known_error": "Seven anion vacancies' levels were 0.2 eV from measured ones on average."}, "notes": ["Charges from +1 to −1 were calculated, in a supercell of 64 atoms whose images lie 9.8 Å apart. There, at one mean-value k-point, away from Γ, VASP relaxed four defect structures with PBEsol, and then, with r²SCAN, the best at each charge that the defect held. A relaxation stops, often at its first step in the second functional, once it is predicted to gain under 4 meV more in the first or 8 meV in the second, and that gain is counted. One that runs out of steps may have up to 50 meV left. The size correction (after Kumagai and Oba) uses a static permittivity of 9.7 to 12.2 by axis.", "VASP then ran DD-RSH-CAM on three of the defect's structures and on the perfect cell, with the atoms held. Those are the states that were stable in r²SCAN or might become so, and the hybrid hasn't tested any other charge. The valence-band top is the perfect cell's highest level, moved by r²SCAN's step from its k-point to the true top, and the gap of 10.6 eV is DD-RSH-CAM's by our DFT code. DD-RSH-CAM's share of exact exchange falls from 100% at short range to 40% at long range, which is the inverse of the crystal's electronic permittivity, and is half way between at 0.3 Å. Where a band edge is made of d levels whose shell isn't full, DD-RSH-CAM's gap can be far too wide: by 1 to 3 eV in the monoxides from MnO to NiO (Liu et al., 2020, J. Phys.: Condens. Matter 32, 015502). In our tests it is 0.7 eV too wide in TiO₂, whose shell is empty, and in LiCoO₂, whose cobalt has no moment, it is 6.5 eV where HSE06 gives 4.2.", "The remaining notes are on the crystal's structure and ground state.", "The gap of a halide in r²SCAN is typically 25 to 35% too narrow, by our tests."], "caution": "Some of these results are doubtful; see the notes after them.", "values": {"stable_charges": null, "transition_levels": null}, "structure": {"cell": {"a": 7.408, "c": 7.224}, "sites": [["Ba", "3a", 0, 0, 0], ["Ti", "3b", 0, 0, 0.5], ["F", "18h", 0.1163, 0.8837, 0.6562]], "relaxed_in": "r²SCAN", "starting_structure": "a calculated one from the Materials Project"}, "ground_state": {"method": "r²SCAN", "program": "our DFT code", "energy_above_hull_meV_per_atom": 0, "magnetic_order": "none"}, "notes_on_the_results": {"notes": ["Its levels in DD-RSH-CAM aren't settled, since not every run finished soundly.", "Counting from the valence-band top, the study from r²SCAN's energies, in HSE06's gap of 6.7 eV, has (+1/0) at 5.61 eV. That puts (+1/0) 1.11 eV below HSE06's conduction-band bottom.", "These further numbers aren't settled. By DD-RSH-CAM's own states, at +1 and 0, (+1/0) lies 3.36 eV below the conduction-band bottom."]}, "run_times": {"this_property": ["Our DFT code, r²SCAN DFPT permittivity and Born charges with their ground state (8 atoms, 100 k-points, further k-points of its own for the field's response): 10 s on 4 vCPUs (AMD EPYC).", "Our DFT code, RPA@r²SCAN dielectric matrix at one q-point with its ground state (8 atoms, 2×2×2 k-mesh, 1,027 empty bands, 150 eV screening cutoff): 9 s on 16 vCPUs (AMD EPYC).", "Our DFT code, DD-RSH-CAM single point (8 atoms, 54 k-points): 14 s on 16 vCPUs (AMD EPYC).", "Our DFT code, DD-RSH-CAM's screened stand-in single point with band energies (8 atoms, 54 k-points, bands at 1 k-point): 19 s on 16 vCPUs (AMD EPYC).", "Our DFT code, r²SCAN single point (8 atoms, 100 k-points): 6 s on 4 vCPUs (AMD EPYC).", "Our DFT code, HSE06 single point with band energies (8 atoms, 54 k-points, bands at 1 k-point): 15 s on 16 vCPUs (AMD EPYC).", "Our DFT code, r²SCAN single point with band energies (8 atoms, 160 k-points, bands at 4 k-points): 6 s on 4 vCPUs (AMD EPYC).", "Our DFT code, r²SCAN DFPT Γ-point phonons, permittivity and Born charges with their ground state (8 atoms, 100 k-points, further k-points of its own for the field's response): 16 s on 16 vCPUs (AMD EPYC).", "pydefect, finite-size charge corrections, 5 runs: 2 to 3 s each on 4 vCPUs (AMD EPYC), summing to 13 s.", "Its runs, timed or not, include those on the perfect crystal, and the semilocal search for the defect's structures."]}}